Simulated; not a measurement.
{"formula": "BiVO4", "space_group": "I4_1/amd", "property": "the elastic constants, and the bulk, shear and Young's moduli", "method": {"name": "small strains, starting from the crystal as relaxed in PBEsol", "program": "our DFT code", "run_in": "PBEsol", "as_run": ["Our DFT code strained the relaxed crystal, in PBEsol."], "by_quantity": ["bulk modulus: PBEsol, Hill's mean"], "in_general": "The cell is strained slightly along each independent direction, its atoms are relaxed, and the elastic constants are read from the stresses, in the ground state's own method and magnetic order. The moduli are Hill's means for a dense polycrystal at 0 K. They say how a perfect crystal gives at first, and nothing of when it yields or breaks. Our DFT code, VASP or ABINIT gives the forces and stresses, and our own scripts fit the constants to them. Outside our DFT code they also relax the atoms, and they correct VASP's stress for its cutoff."}, "notes": ["Our DFT code strained the relaxed crystal, in PBEsol."], "caution": "Some of these results are doubtful; see the notes after them.", "structure": {"origin_choice": 2, "cell": {"a": 7.303, "c": 6.405}, "sites": [["Bi", "4a", 0, 0.75, 0.125], ["V", "4b", 0, 0.25, 0.375], ["O", "16h", 0, 0.0688, 0.205]], "relaxed_in": "PBEsol", "starting_structure": "a measured one from the Crystallography Open Database"}, "values": {"bulk_modulus_in_GPa": 121, "shear_modulus_in_GPa": 37, "Young's_modulus_in_GPa": 100}, "notes_on_the_results": {"notes": ["Elastic constants in GPa (atoms relaxed under strains of about 1%, x along a and y in the plane of a and b): C₁₁ = 198, C₁₂ = 44.7, C₁₃ = 89.0, C₃₃ = 284, C₄₄ = 35.5, C₆₆ = 9.8.", "A polycrystal, by Hill's mean: bulk modulus 121 GPa, shear modulus 36.8 GPa, Young's modulus 100 GPa, Poisson's ratio 0.36. The crystal is so anisotropic that the mean is only a rough guide, since Reuss's and Voigt's bounds put the shear modulus between 27.0 and 46.7 GPa."]}, "run_times": {"this_calculation": ["Our DFT code, PBEsol relaxation in a fixed cell for the elastic constants, 2 runs (12 atoms, 5×5×5 k-mesh, 6 steps): 10 s each on 16 vCPUs (AMD EPYC).", "Our DFT code, PBEsol relaxation in a fixed cell for the elastic constants, 2 runs (12 atoms, 5×5×5 k-mesh, 4 steps): 12 to 13 s each on 4 vCPUs (AMD EPYC).", "Together these used 7.0 vCPU-minutes."]}}